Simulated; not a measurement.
{"formula": "Ba3Pd7Au2", "space_group": "R-3m", "property": "Bader charges", "method": {"name": "r²SCAN, with Bader's analysis of the density", "program": "our DFT code", "known_error": "In our tests on over 100 crystals, our DFT code's and VASP's mean charges of an element differed by 0.01 e in the median, and by about 0.3 e at most, in perchlorates, where our DFT code's match a calculation with all the electrons."}, "notes": ["Sites are numbered by element in the order of the structure's list, and are given only where an element's atoms differ by 0.05 e or more.", "A Bader charge is not an oxidation state: in a salt it's usually smaller, and in an alloy it also counts how the atoms share the space.", "Our own script averages the atoms' charges, and gives any maximum of the density on a bond between two like atoms of a non-metal or metalloid to those atoms.", "Electrons between the atoms, as in an electride, count as an atom's unless the density has a maximum there.", "The values leave out spin–orbit coupling."], "values": {"mean_charges_e": {"Ba": 1.24, "Pd": -0.42, "Au": -0.4}, "charges_of_unlike_sites_e": {"Ba1": 1.35, "Ba2": 1.19, "Pd1": -0.53, "Pd2": -0.4}, "mean_basin_volumes_Å3": {"Ba": 23.6, "Pd": 19.9, "Au": 20.8}}, "structure": {"cell": {"a": 5.669, "c": 27.123}, "sites": [["Ba", "3a", 0, 0, 0], ["Ba", "6c", 0, 0, 0.139], ["Pd", "3b", 0, 0, 0.5], ["Pd", "18h", 0.1663, 0.8337, 0.4161], ["Au", "6c", 0, 0, 0.3326]], "relaxed_in": "r²SCAN", "starting_structure": "a calculated one from the Alexandria database"}, "ground_state": {"method": "r²SCAN", "program": "our DFT code", "energy_above_hull_meV_per_atom": 0, "magnetic_order": "none"}, "run_times": {"this_property": ["Our DFT code, r²SCAN single point with Bader charges (12 atoms, 392 k-points): 37 s on 4 vCPUs (AMD EPYC)."]}}